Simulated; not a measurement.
{"formula": "Hf6PtIn2", "space_group": "P-62m", "property": "orbital make-up of the electronic states", "method": {"name": "r²SCAN, with Löwdin's projections of the states", "program": "our DFT code", "known_error": "In our tests on 61 crystals, our DFT code and VASP agreed within 0.05 eV on a centre and 1 point on a share nine times in ten, but another choice of orbitals often changes a share by 10 to 60% of itself, and typically moves a centre by 0.1 eV, or by 0.3 for an early metal's d and 0.7 for a metal's p."}, "notes": ["Our DFT code projects the states on free atoms' orbitals, made orthogonal by Löwdin's method, and our own script averages over energy, so counts and shares are approximate.", "A shell's centre is the mean energy of the middle 80% of its filled states, over all its element's atoms, and its marks are the means around their 10% and 90% points. Its count includes its share of the bonds, so a formally empty shell has one too.", "Energies are from the Fermi level, and states are counted down to −12 eV, or −17 for Hf 5d, In 5s and In 5p. A shell may have gaps between its marks, so its centre is a mean and needn't be a level. Weight in a distant band can pull a mark far out, and the centre too.", "Densities of states are of both spins, and are converged to about 5%, except beside narrow peaks and in dips. Those at the Fermi level are averaged over about 0.1 eV, so beside a steep edge they take in its tail.", "The rest of the states lies in shells that aren't named, such as most elements' outer s, or in no orbital, as between the atoms. Most metals' empty p shells aren't projected on, so their neighbours' counts and shares take in part of that weight.", "These states are calculated without spin–orbit coupling, which would split Hf 5d, In 5p and Pt 5d."], "values": {"filled_shells": {"Hf 5d": {"electrons_per_atom": 3.0, "centre_eV": -1.69, "lower_mark_eV": -5.0, "upper_mark_eV": -0.2}, "Pt 5d": {"electrons_per_atom": 8.7, "centre_eV": -4.6, "lower_mark_eV": -5.2, "upper_mark_eV": -3.1}, "In 5s": {"electrons_per_atom": 1.1, "centre_eV": -6.07, "lower_mark_eV": -7.9, "upper_mark_eV": -2.6}, "In 5p": {"electrons_per_atom": 2.5, "centre_eV": -2.44, "lower_mark_eV": -5.5, "upper_mark_eV": -0.7}}, "states_at_the_fermi_level_per_eV_per_atom": 0.72, "mean_states_per_eV_per_atom_in_ranges_from_the_fermi_level": {"−1.5 to 0 eV": 1.02, "−0.3 to 0 eV": 1.04, "0 to 0.3 eV": 0.61, "0 to 1.5 eV": 0.63}, "shares_at_the_fermi_level_percent": {"Hf 5d": 82, "In 5p": 6, "Pt 5d": 3, "the rest": 9}, "states_at_the_fermi_level_per_eV_per_atom_of_its_element": {"Hf 5d": 0.89, "Pt 5d": 0.17, "In 5s": 0.015, "In 5p": 0.19}}, "structure": {"cell": {"a": 8.076, "c": 3.411}, "sites": [["Hf", "3f", 0.3926, 0, 0], ["Hf", "3g", 0.7421, 0, 0.5], ["Pt", "1a", 0, 0, 0], ["In", "2d", "1/3", "2/3", 0.5]], "relaxed_in": "r²SCAN", "starting_structure": "a calculated one from the Alexandria database"}, "ground_state": {"method": "r²SCAN", "program": "our DFT code", "energy_above_hull_meV_per_atom": 0, "magnetic_order": "none"}, "notes_on_the_results": {"notes": ["Within 1.5 eV of the Fermi level the density of states, per eV and atom and averaged over about 0.1 eV, is highest (1.43) at −0.60 eV. It stays above half of that from −1.53 to +0.03 eV, which reaches beyond those 1.5 eV. Within 1.5 eV of the Fermi level it is lowest (0.56) at +0.40 eV."]}, "run_times": {"this_property": ["Our DFT code, r²SCAN single point with density of states (9 atoms, 250 k-points, 1,900-point k-mesh for the density of states): 42 s on 16 vCPUs (AMD EPYC)."]}}